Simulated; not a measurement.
{"formula": "Bi3(TeO6)(BO3)", "space_group": "P6_3", "property": "relaxed structure and ground state", "method": {"name": "PBEsol", "program": "VASP 6.6.1", "in_general": "The crystal is relaxed with density functional theory in VASP, a plane-wave PAW code, using PBEsol, a GGA functional, with spin. DFT starts from a learned potential's guess (PET-MAD or PET-OMat) where that lies near the starting structure, and from the starting structure too where the guess goes far. A few collinear magnetic orders are tried wherever a moment survives, and the relaxation keeps the starting symmetry unless such an order lowers it. All this is at 0 K, for perfectly ordered crystals, without zero-point energy, spin–orbit coupling, a Hubbard U or long-range dispersion forces. VASP gives the energies, forces and stresses, and our own optimiser moves the atoms and the cell, with the stress corrected for the finite cutoff.", "caveats": ["Spin–orbit coupling, which is left out, may narrow this gap. In our tests on 266 insulators with bismuth, pooled over methods from PBE and r²SCAN to hybrids and G₀W₀, it took 0.45 eV off the gap in the median, and up to 1.7."]}, "values": {"volume_Å3_per_atom": 13.91, "density_g_per_cm3": 7.75, "formation_energy_eV_per_atom": -1.508, "band_gap_eV": 2.7, "least_direct_gap_eV": 2.87, "magnetic_order": "none"}, "structure": {"cell": {"a": 8.822, "c": 5.78}, "sites": [["Bi", "6c", 0.0509, 0.3468, 0], ["B", "2a", 0, 0, 0.1873], ["Te", "2b", "1/3", "2/3", 0.531], ["O", "6c", 0.0759, 0.1797, 0.6807], ["O", "6c", 0.1254, 0.5865, 0.7256], ["O", "6c", 0.2139, 0.7535, 0.3381]], "relaxed_in": "PBEsol", "starting_structure": "a measured one from the Crystallography Open Database", "before_relaxation": {"space_group": "P6_3", "cell": {"a": 8.751, "c": 5.898}, "sites": [["Bi", "6c", 0.0479, 0.3462, 0], ["B", "2a", 0, 0, 0.1819], ["Te", "2b", "1/3", "2/3", 0.5256], ["O", "6c", 0.0804, 0.1813, 0.6736], ["O", "6c", 0.126, 0.5853, 0.7111], ["O", "6c", 0.2135, 0.7536, 0.339]]}}, "measured": ["Measured at an unlisted temperature: a = 8.751 Å and c = 5.898 Å (Xia et al., Journal of the American Chemical Society, 2016; COD 4125285). The relaxed volume is 0.4% smaller. In the measured cell, the relaxed fractional coordinates put every atom within 0.06 Å of its measured place."], "notes_on_the_results": {"notes": ["Relaxed Bi₃(TeO₆)(BO₃): space group P6_3, 28 atoms in the primitive cell, 13.91 Å³ per atom, 7.75 g/cm³", "Neighbours: Bi has 6 O at 2.25 to 2.46 Å. B has 3 O at 1.38 Å. Te has 6 O (3 at 1.94 and 3 at 1.96 Å) [TeO₆ octahedron, angles 83 to 98°]. O1 has 1 B at 1.38 Å and 2 Bi at 2.32 and 2.44 Å. O2 has 1 Te at 1.96 Å and 2 Bi at 2.32 and 2.46 Å. O3 has 1 Te at 1.94 Å and 2 Bi at 2.25 and 2.46 Å.", "Formation energy: −1.508 eV per atom, from rhombohedral Bi (space group R-3m), α-rhombohedral B (space group R-3m), trigonal Te (space group P3_121) and O₂ molecules.", "Magnetism: no moments survive from a start with parallel spins.", "Band gap (PBEsol): 2.70 eV, indirect, from a point near k = (0, 0, 0.15) to a point near k = (0, 0, 0.4). At their nearest, the two edges' k-points lie 0.27 Å⁻¹ apart. The least direct gap is 2.87 eV, at a point near k = (0, 0, 0.1). Spin–orbit coupling, which is left out, may narrow this gap. In our tests on 266 insulators with bismuth, pooled over methods from PBE and r²SCAN to hybrids and G₀W₀, it took 0.45 eV off the gap in the median, and up to 1.7. Here k is in the reciprocal axes of the conventional cell."]}, "run_times": {"this_calculation": ["VASP, PBEsol single point, 2 runs (28 atoms): 1.9 min (80 k-points) and 2.1 min (3×3×3 k-mesh, spin-polarised, light settings) on 32 vCPUs (AMD EPYC).", "The learned potential PET-OMat, finite-difference Hessian to precondition DFT's relaxation (28 atoms): 17 s on 4 vCPUs (AMD EPYC).", "VASP, PBEsol relaxation (28 atoms, 3×3×3 k-mesh, 4 steps): 4.0 min on 32 vCPUs (AMD EPYC).", "VASP, PBEsol single point with band energies (28 atoms, 36 k-points, bands at 77 k-points): 10 min on 32 vCPUs (AMD EPYC).", "Together these used 9.9 vCPU-hours."]}}